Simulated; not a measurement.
{"title": "On bare bixbyite Y₂O₃(111), BBr₃ converts the oxide: one Y atom leaves with Br ligands, and the rest of the reagent stays", "sort": "conversion", "process": "A model of a step in thermal atomic layer etching. Materials and reagents are varied systematically, so this pair needn't be a known or workable etch.", "surface": "bare bixbyite Y₂O₃(111). The reacting atom is one of the top Y atoms, chosen for its low coordination. It starts with 5 O as neighbours.", "notation": "Each energy is that of its equation's right side less the left, so it's negative where energy is released. What isn't in square brackets is a gas.", "series": [{"series": "On oxides, BBr₃ converts the oxide: a metal atom leaves with Br ligands, and the rest of the reagent stays", "what_changes": "the surface", "here": "bare bixbyite Y₂O₃(111)"}, {"series": "On the (111) face of a bixbyite oxide, BBr₃ converts the oxide: a metal atom leaves with Br ligands, and the rest of the reagent stays", "what_changes": "the compound", "here": "Y₂O₃"}], "method": {"slab": "The slab was cut from the bulk crystal, with 3 trilayers, of which the lowest is held. Its back is bare and relaxed. For this record DFT relaxed all but the 40 held atoms of the slab's 120 (Y₄₈O₇₂), in a periodic cell of 14.97 by 14.97 Å at 120° (1.94 nm²) that is 27.5 Å high.", "dft": "Plane-wave PAW DFT in our DFT code, with a cutoff of 570 eV (around which the plane waves fade out), the Γ point alone, Gaussian smearing of 0.02 eV and a dipole correction. Each gas is one molecule in a box, at the same cutoff. Structures were converged on r²SCAN+rVV10's own forces, to 0.03 eV/Å unless a doubt says otherwise, by our optimiser, in which a learned potential only chooses the next point. Each energy is then a single point with a search for lower electronic states, magnetic ones included. The values in HSE06-D3(BJ), rev-vdW-DF2, RPBE and ωB97M-V are such single points on r²SCAN+rVV10's structures, and not those methods' own minima or saddles. RPBE has no dispersion term, so can put a state that dispersion binds, as it does a large adsorbed molecule, far too high.", "search": "Each changed surface was searched with the potential PET-MAD-S 1.6, learned from r²SCAN without spin, with D3(BJ) added, in 576 relaxations from random starts, short hot dynamics, ligands placed anew and hops of anions. Only forms in which every ligand is whole and bonded to some metal atom or the new centre, and no other metal atom has moved by over 1.6 Å, were counted. Those counts include a deeper search, from new starts and with more moves of anions, for the surface with 1 B in place of its Y atom. Molecules' shapes and spins were searched with the learned potential OrbMol-v2. DFT relaxed the lowest one or few of each, and its own lowest is given. A lower form may exist."}, "known_errors": ["This sort of step hasn't been checked against measurements on surfaces.", "A search with twice the effort and another seed led DFT to a form of one of the changed surfaces over 0.1 eV lower in 11 of 46 repeated cases (by up to 1.33 eV). Those repeats were made without any deeper search. On halides, slabs with 1.5 to 2.1 times the atoms changed 12 cases' energies by 0.076 eV on average (2.1% of their mean size), and by at most 0.22. VASP, on the same structures and where it found the same total moments, changed 26 cases' energies by 0.035 eV on average (1.3% of their mean size), and by at most 0.18. A finer k-mesh changed 24 cases' energies by 0.007 eV on average (0.2% of their mean size), and by at most 0.08.", "With two or more ligands on the atom, one search alone can miss a far lower form. ", "Molecules and crystals passed our check of the changes between like cases, against measured or tabulated enthalpies, which include the vibrations that these energies lack. r²SCAN+rVV10's mean errors, with their shares of the enthalpies' mean size, were 0.17 eV (5%) for 19 sublimations of halides, 0.10 eV (9%) for 13 gaseous dimers and adducts, 0.31 eV (33%) for 9 gas reactions that each exchange two to four F for Cl (half of it from InF₃ alone) and 0.33 eV (35%) for 4 reactions that form gaseous acetylacetonates. In the first two groups its values mostly lie above the enthalpies. On r²SCAN+rVV10's structures the four shares were 4, 8, 50 and 52% in HSE06-D3(BJ); 11, 10, 39 and 46% in rev-vdW-DF2; 43, 42, 41 and 53% in RPBE; 4, 5, 35 and 24% in ωB97M-V.", "Energies are electronic ones, extrapolated to no smearing, with no zero-point, thermal or entropy terms and no spin–orbit coupling. They hold for this slab and coverage, and the slab's size wasn't varied for this case.", "These are differences between minima. No barrier was calculated, nor any decomposition of the ligands, and each gas is the one written molecule, though some would condense or form larger ones.", "A conversion counts from the free reagent and the bare surface, so it includes the binding of all that stays. The merely adsorbed reagent may lie far lower, so a negative value doesn't show that the oxide is etched."], "values": [{"quantity": "energy of the conversion", "definition": "[the starting surface] + BBr₃ → [the surface with 1 B in place of its Y atom] + YBr₃", "eV": {"r²SCAN+rVV10": 0.33, "HSE06-D3(BJ)": 0.47, "rev-vdW-DF2": 0.45, "RPBE": 0.0, "ωB97M-V": 0.41}, "agreement": "The 4 methods with dispersion agree on the sign, and span 0.14 eV, or 42% of r²SCAN+rVV10's value."}], "notes": ["In the converted surface, 2 of the surface's own O have changed site. That state's energy includes this, on which the methods can differ much."], "states": {"about": "All of these are r²SCAN+rVV10's, unless a key names another method. An atom's number is its place in the cell, and a bonded neighbour is any atom within about 1.3 times the sum of the covalent radii. A slab's gap and edges are those of the whole thin slab at its k-points, surface states and underside included, so they aren't the material's own. Where a molecule has no bound empty level, its LUMO is a state of its box. The dipole is the whole cell's, and is positive where its positive end is on top. Numbers differ from state to state. Positions are those of the reacting atom, its ligands and their bonded neighbours, or of the atoms around a vacancy, with the vacuum along +z.", "each": [{"state": "the starting surface", "formula": "Y₄₈O₇₂", "bonded_neighbours_Å": {"Y106": "O115 2.18, O80 2.20, O111 2.24, O109 2.24, O88 2.40"}, "bonds_that_tie_it_to_the_surface_Å": {"Y106": [2.18, 2.2, 2.24, 2.24, 2.4]}, "bader_charges_e": {"Y106": 2.19}, "gap_eV": {"r²SCAN+rVV10": 3.51, "HSE06-D3(BJ)": 4.38}, "band_edges_from_the_vacuum_eV": {"r²SCAN+rVV10": {"highest_filled": -5.7, "lowest_empty": -2.19}, "HSE06-D3(BJ)": {"highest_filled": -6.37, "lowest_empty": -1.99}}, "dipole_e_Å": 0.0, "positions_Å": "O80 9.28 3.36 11.06; O88 9.46 0.75 12.39; Y106 9.36 3.00 13.22; O109 7.29 2.23 13.59; O111 9.39 5.20 13.59; O115 11.37 2.33 13.72"}, {"state": "BBr₃", "formula": "BBr₃", "bonded_neighbours_Å": {"B1": "Br4 1.90, Br3 1.90, Br2 1.90"}, "bader_charges_e": {"B1": 1.73, "Br4": -0.58}}, {"state": "the surface with 1 B in place of its Y atom", "formula": "Y₄₇BO₇₂", "other_starts_relaxed_by_dft_lie_higher_by_eV": [0.06, 0.12, 0.12], "bonded_neighbours_Å": {"B120": "O111 1.36, O110 1.38, O80 1.40"}, "bonds_that_tie_it_to_the_surface_Å": {"B120": [1.36, 1.38, 1.4]}, "bader_charges_e": {"B120": 2.4}, "gap_eV": {"r²SCAN+rVV10": 3.45, "HSE06-D3(BJ)": 4.3}, "band_edges_from_the_vacuum_eV": {"r²SCAN+rVV10": {"highest_filled": -5.61, "lowest_empty": -2.16}, "HSE06-D3(BJ)": {"highest_filled": -6.26, "lowest_empty": -1.96}}, "dipole_e_Å": 0.01, "positions_Å": "O80 9.40 3.54 11.23; O110 9.56 4.97 13.20; O111 7.58 3.81 12.71; B120 8.90 4.04 12.45"}, {"state": "YBr₃", "formula": "YBr₃", "bonded_neighbours_Å": {"Y1": "Br3 2.58, Br4 2.59, Br2 2.59"}, "bader_charges_e": {"Y1": 2.07, "Br2": -0.69, "Br3": -0.69, "Br4": -0.69}, "homo_lumo_gap_eV": {"r²SCAN+rVV10": 4.2, "HSE06-D3(BJ)": 4.8}, "positions_Å": "Y1 8.10 8.11 7.66; Br2 10.57 8.38 6.96; Br3 6.43 6.94 6.07; Br4 7.28 9.06 9.92"}]}, "run_times": ["r²SCAN+rVV10 relaxation in our DFT code, with the learned potential PET-MAD choosing the steps, 5 runs (120 atoms): 65 to 148 s each on 16 vCPUs (AMD EPYC, Intel Xeon).", "r²SCAN+rVV10 single point in our DFT code, with a search for lower electronic states, 5 runs (120 atoms): 198 to 595 s each on 16 vCPUs (AMD EPYC, Intel Xeon).", "search for low forms with the learned potential PET-MAD and D3(BJ), 4 runs (120 to 122 atoms): 1,667 to 5,204 s each on 16 vCPUs (AMD EPYC).", "search for low forms with the learned potential PET-MAD and D3(BJ) (120 atoms): 2,345 s on 32 vCPUs (AMD EPYC).", "rev-vdW-DF2 single point in our DFT code, with a search for lower electronic states, 2 runs (120 atoms): 75 to 151 s each on 16 vCPUs (AMD EPYC, Intel Xeon).", "RPBE single point in our DFT code, with a search for lower electronic states, 2 runs (120 atoms): 60 to 64 s each on 16 vCPUs (AMD EPYC).", "HSE06-D3(BJ) single point in our DFT code, with a search for lower electronic states (120 atoms): 18 s on one H200.", "ωB97M-V single point in our DFT code, with a search for lower electronic states (120 atoms): 44 s on one H200.", "search for a molecule's low forms with the learned potential OrbMol-v2, 2 runs (4 atoms): 9 to 11 s each on 8 vCPUs (AMD EPYC, Intel Xeon).", "r²SCAN+rVV10 relaxation of a molecule in our DFT code, with the learned potential OrbMol-v2 choosing the steps, 2 runs (4 atoms): 14 to 24 s each on 16 vCPUs (AMD EPYC, Intel Xeon).", "r²SCAN+rVV10 single point of a molecule in our DFT code, with a search for lower electronic states, 2 runs (4 atoms): 34 to 147 s each on 8 vCPUs (AMD EPYC, Intel Xeon).", "rev-vdW-DF2 single point of a molecule in our DFT code, with a search for lower electronic states, 2 runs (4 atoms): 21 to 81 s each on 8 vCPUs (AMD EPYC, Intel Xeon).", "RPBE single point of a molecule in our DFT code, with a search for lower electronic states, 2 runs (4 atoms): 10 to 37 s each on 8 vCPUs (AMD EPYC, Intel Xeon).", "HSE06-D3(BJ) single point of a molecule in our DFT code, with a search for lower electronic states (4 atoms): 11 s on one H200.", "ωB97M-V single point of a molecule in our DFT code, with a search for lower electronic states (4 atoms): 12 s on one H200.", "HSE06-D3(BJ) single point in our DFT code, with a search for lower electronic states (120 atoms): 955 s on 16 vCPUs (Intel Xeon).", "ωB97M-V single point in our DFT code, with a search for lower electronic states (120 atoms): 2,458 s on 16 vCPUs (AMD EPYC).", "HSE06-D3(BJ) single point of a molecule in our DFT code, with a search for lower electronic states (4 atoms): 54 s on 16 vCPUs (AMD EPYC).", "ωB97M-V single point of a molecule in our DFT code, with a search for lower electronic states (4 atoms): 54 s on 16 vCPUs (AMD EPYC)."]}